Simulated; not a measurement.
{"material": "amorphous B₁O₁.₀₉N₀.₂₇ on monolayer MoS₂", "family": "amorphous insulators on monolayer channels", "design": {"channel": "MoS2", "host": "B", "guest": null, "share": 0.5, "nitrogen": 0.2}, "what": "one periodic stack of amorphous B₁O₁.₀₉N₀.₂₇ and monolayer MoS₂, with two interfaces", "formula": "Mo12B64H8N18O73S24", "method": "A stack is periodic, with one perfect trigonal prismatic sheet of 12 formula units between the two faces of a film of the insulator. The film was melted and quenched alone by the learned potential PET-MAD, with every mass set to 25 u, and four hydrogens on each face, which extra anions balance (two H₂O in an oxide). Restraints kept it within 21 Å, the anions apart, and each hydrogen on an anion near its face. That potential, with D3's dispersion, laid the sheet on the film and set the stack's height. Then r²SCAN+rVV10 relaxed its atoms for up to about eight steps at Γ, and r²SCAN at one other k-point lined up the sheet and the film's middle by the potentials at their atoms. The insulator's edges are medians over 6 cells of the glass alone, which PET-MAD quenched and r²SCAN relaxed. They are from PBE0 with 1/ε∞ of exact exchange, in one snapshot of PET-MAD's zero-point and 300 K vibrations. The sheet is cut from the 2H crystal, as r²SCAN+rVV10 relaxes that. Its edges are the free sheet's in HSE06, each moved as spin–orbit coupling moves r²SCAN's. The code is our DFT code, but for the crystal, the spin–orbit shifts and the glass's ε∞, which are VASP's.", "check_against_measurements": {"summary": "This method failed its check, against 20 barriers for holes by photoemission on MoS₂ and WS₂ of one or more layers. A change of insulator was 1.31 eV off (root mean square), where 0.5 was allowed and predicting no change gives 1.28. The values were 1.0 eV off, and the worst, one each of TiO₂ and ZnO, 2.5 eV. Three changes of channel on silica were 0.95 eV off, against 0.57. Six conduction edges by internal photoemission were from 0.4 eV too low to 1.4 eV too high. These figures are from before hydrogen was tethered to the anions in the melt. The channel's gap, which the barrier for electrons subtracts, is unchecked, as are the density, the permittivity and the bonds.", "properties": {}}, "caveats": ["The barriers rest on the dipoles of the film's faces, which the potential and the assumed amount of hydrogen set, and the standard errors leave that out. The potential feels no long-range field, and nothing keeps a film unpolarised. So a stack's barriers are for the film's middle, between faces whose own can differ by 2 eV. An insulator that is grown on a sheet may meet it quite differently, and its screening of the sheet's gap isn't included.", "A stack has a gap if r²SCAN gives it over 0.3 eV at its one k-point. The others are averaged in, and the mean is unsound if they are the majority.", "By our own rule, a cell is partly crystallised if its cations' strongest Bragg peak is over half a perfect crystal's. Glassy ones have 0.15 to 0.4 of it, and some lie between.", "The hybrid's gaps of these glasses can miss those of real films by about 2 eV either way. Silica's is 9.9 eV against a measured 8.9 (Afanas'ev and Stesmans, 2000).", "The quick quench leaves defects in some films, such as molecules of water, or silicon with under four anions."], "this_stack": {"electron_barrier_ev": 2.572, "hole_barrier_ev": 3.711, "r2scan_gap_at_one_k_point_ev": 1.597}, "mean_of_all_stacks": {"electron_barrier_ev": 3.092, "hole_barrier_ev": 3.188, "percent_with_a_gap": 93.75}, "partly_crystallised": false, "strongest_bragg_peak_of_the_cations": 0.148, "closest_pair_across_without_hydrogen": {"atoms": "S–O", "angstrom": 2.9}, "hydrogens_on_no_anion": 0, "quench_ps": 14.4, "structure_from_learned_potential": {"lattice_angstrom": [[11.0, 0.0, 0.0], [-5.5, 9.526, 0.0], [0.0, 0.0, 29.079]], "sites_fractional": [["Mo", 0.1746, 0.6809, 0.0568], ["S", 0.8401, 0.3469, 0.0035], ["S", 0.8405, 0.3474, 0.1104], ["Mo", 0.3404, 0.0132, 0.0572], ["S", 0.0072, 0.6812, 0.0036], ["S", 0.0068, 0.6809, 0.1101], ["Mo", 0.1735, 0.1804, 0.0573], ["S", 0.8402, 0.8474, 0.0039], ["S", 0.8399, 0.8475, 0.1107], ["Mo", 0.3414, 0.515, 0.0571], ["S", 0.0069, 0.1797, 0.0035], ["S", 0.0068, 0.1808, 0.1107], ["Mo", 0.5075, 0.8472, 0.0569], ["S", 0.1745, 0.5141, 0.0034], ["S", 0.1746, 0.514, 0.11], ["Mo", 0.5069, 0.3474, 0.0573], ["S", 0.173, 0.013, 0.0041], ["S", 0.1736, 0.0136, 0.1107], ["Mo", 0.6734, 0.6812, 0.0572], ["S", 0.3405, 0.3487, 0.0042], ["S", 0.3404, 0.3481, 0.1107], ["Mo", 0.8402, 0.0136, 0.0573], ["S", 0.5075, 0.681, 0.0035], ["S", 0.5073, 0.6815, 0.1106], ["Mo", 0.6738, 0.1802, 0.057], ["S", 0.3411, 0.8479, 0.0035], ["S", 0.3418, 0.8473, 0.1103], ["Mo", 0.8402, 0.5138, 0.0569], ["S", 0.5068, 0.1805, 0.0038], ["S", 0.5073, 0.1806, 0.1105], ["Mo", 0.0063, 0.8472, 0.0573], ["S", 0.6733, 0.5144, 0.0037], ["S", 0.6738, 0.5145, 0.1106], ["Mo", 0.0072, 0.3469, 0.0569], ["S", 0.6742, 0.014, 0.0037], ["S", 0.6735, 0.0139, 0.1104], ["B", 0.2437, 0.2582, 0.7964], ["O", 0.0188, 0.8264, 0.4545], ["O", 0.3128, 0.4578, 0.6044], ["O", 0.5603, 0.5073, 0.4368], ["O", 0.7265, 0.491, 0.3747], ["B", 0.3897, 0.955, 0.3985], ["B", 0.5292, 0.9991, 0.5738], ["O", 0.2019, 0.9081, 0.5125], ["B", 0.5027, 0.1853, 0.3798], ["O", 0.1256, 0.2641, 0.8049], ["O", 0.449, 0.0151, 0.8871], ["B", 0.9346, 0.9236, 0.739], ["B", 0.5617, 0.2055, 0.7008], ["B", 0.1602, 0.6518, 0.6824], ["B", 0.1204, 0.7917, 0.4871], ["O", 0.0057, 0.549, 0.2787], ["B", 0.7863, 0.1102, 0.5595], ["O", 0.8072, 0.4928, 0.8233], ["N", 0.5964, 0.3523, 0.6921], ["B", 0.0713, 0.9547, 0.4271], ["B", 0.3422, 0.9923, 0.5228], ["N", 0.4613, 0.8557, 0.8285], ["O", 0.9678, 0.6815, 0.5098], ["O", 0.0685, 0.3594, 0.3292], ["B", 0.6171, 0.6199, 0.4656], ["B", 0.901, 0.1555, 0.682], ["B", 0.4015, 0.883, 0.87], ["B", 0.0692, 0.0953, 0.6461], ["B", 0.8296, 0.1765, 0.8173], ["B", 0.9547, 0.5583, 0.5332], ["O", 0.1753, 0.1535, 0.6781], ["B", 0.9488, 0.552, 0.3198], ["O", 0.0902, 0.7114, 0.7031], ["O", 0.2908, 0.2744, 0.4567], ["B", 0.1164, 0.285, 0.3083], ["O", 0.8264, 0.4615, 0.5468], ["N", 0.8199, 0.2216, 0.3077], ["O", 0.0574, 0.5521, 0.2015], ["O", 0.9909, 0.2831, 0.7018], ["O", 0.2014, 0.8036, 0.2076], ["N", 0.3304, 0.2667, 0.8355], ["N", 0.6473, 0.2403, 0.3611], ["O", 0.3048, 0.1958, 0.9169], ["O", 0.1388, 0.2451, 0.8853], ["O", 0.1998, 0.5709, 0.7046], ["B", 0.8646, 0.8716, 0.2797], ["B", 0.5777, 0.9925, 0.2675], ["B", 0.0192, 0.7432, 0.7342], ["N", 0.8406, 0.2014, 0.7695], ["N", 0.2767, 0.6297, 0.7835], ["N", 0.6951, 0.0709, 0.8352], ["B", 0.5347, 0.3738, 0.4429], ["B", 0.8655, 0.5489, 0.7804], ["B", 0.0257, 0.17, 0.5432], ["B", 0.1327, 0.932, 0.6123], ["O", 0.0489, 0.4354, 0.7661], ["O", 0.6612, 0.9304, 0.3894], ["O", 0.0815, 0.0204, 0.6098], ["B", 0.2769, 0.7378, 0.4328], ["B", 0.7985, 0.2232, 0.2584], ["O", 0.618, 0.2392, 0.5469], ["O", 0.8069, 0.7355, 0.3793], ["O", 0.4306, 0.3289, 0.6253], ["O", 0.5637, 0.3882, 0.794], ["B", 0.8157, 0.6272, 0.361], ["O", 0.0272, 0.0642, 0.7437], ["O", 0.5936, 0.7813, 0.325], ["O", 0.8862, 0.079, 0.5463], ["B", 0.6836, 0.1561, 0.3314], ["O", 0.291, 0.7775, 0.8929], ["B", 0.6096, 0.7358, 0.2822], ["O", 0.1921, 0.6844, 0.6365], ["O", 0.4009, 0.051, 0.3667], ["B", 0.407, 0.0308, 0.6414], ["B", 0.1848, 0.6737, 0.2106], ["O", 0.2105, 0.044, 0.4282], ["O", 0.074, 0.5507, 0.5354], ["O", 0.4725, 0.8757, 0.2475], ["N", 0.2646, 0.9423, 0.6254], ["O", 0.8301, 0.2521, 0.5662], ["B", 0.6668, 0.853, 0.74], ["O", 0.8996, 0.9252, 0.3241], ["O", 0.9819, 0.9681, 0.3992], ["N", 0.5979, 0.0067, 0.3179], ["O", 0.8884, 0.3353, 0.2317], ["B", 0.1749, 0.5436, 0.7515], ["O", 0.579, 0.3335, 0.8635], ["O", 0.0551, 0.786, 0.6025], ["O", 0.498, 0.6733, 0.2532], ["N", 0.6731, 0.109, 0.2397], ["O", 0.3739, 0.6922, 0.4342], ["B", 0.1757, 0.7917, 0.6212], ["B", 0.4084, 0.4452, 0.6297], ["O", 0.1656, 0.2212, 0.2891], ["B", 0.5873, 0.6203, 0.7012], ["N", 0.9587, 0.9435, 0.2443], ["O", 0.4162, 0.9401, 0.5435], ["B", 0.6911, 0.4709, 0.7202], ["B", 0.5856, 0.964, 0.4154], ["O", 0.5783, 0.7358, 0.7141], ["B", 0.9605, 0.3078, 0.746], ["N", 0.4543, 0.2543, 0.4109], ["B", 0.3124, 0.1849, 0.4298], ["B", 0.7597, 0.3179, 0.5541], ["O", 0.309, 0.3521, 0.5323], ["N", 0.4983, 0.9954, 0.4343], ["O", 0.9371, 0.2356, 0.8506], ["B", 0.7577, 0.3874, 0.3644], ["O", 0.9501, 0.1013, 0.6483], ["N", 0.6267, 0.9506, 0.7591], ["B", 0.1564, 0.1509, 0.7243], ["N", 0.1786, 0.7044, 0.4695], ["B", 0.3697, 0.7399, 0.8029], ["O", 0.7661, 0.0787, 0.6937], ["B", 0.668, 0.4109, 0.8266], ["B", 0.9333, 0.3364, 0.3306], ["O", 0.5351, 0.6684, 0.4831], ["O", 0.292, 0.6516, 0.2231], ["B", 0.7141, 0.1003, 0.7375], ["B", 0.4206, 0.7353, 0.2417], ["N", 0.9036, 0.4365, 0.3524], ["O", 0.0978, 0.2802, 0.573], ["O", 0.8014, 0.4712, 0.7421], ["O", 0.7358, 0.754, 0.2694], ["O", 0.9923, 0.8464, 0.7222], ["B", 0.231, 0.2571, 0.4991], ["B", 0.5957, 0.9587, 0.8064], ["N", 0.505, 0.5178, 0.667], ["B", 0.1854, 0.616, 0.505], ["O", 0.3975, 0.1315, 0.5105], ["B", 0.9807, 0.4754, 0.2377], ["B", 0.4758, 0.3192, 0.8312], ["B", 0.2587, 0.2364, 0.8803], ["B", 0.533, 0.2399, 0.5131], ["O", 0.5174, 0.0334, 0.6176], ["B", 0.8952, 0.7258, 0.4795], ["O", 0.762, 0.688, 0.4771], ["B", 0.8929, 0.8741, 0.3664], ["O", 0.6512, 0.0057, 0.5597], ["O", 0.7992, 0.8713, 0.7492], ["O", 0.2788, 0.8201, 0.3967], ["O", 0.9187, 0.656, 0.3289], ["O", 0.6833, 0.5922, 0.7231], ["B", 0.5164, 0.3902, 0.6637], ["B", 0.6159, 0.9041, 0.3421], ["B", 0.4025, 0.649, 0.4751], ["O", 0.0953, 0.1535, 0.5062], ["O", 0.9786, 0.6793, 0.7771], ["O", 0.6318, 0.1711, 0.7299], ["O", 0.2685, 0.2349, 0.7522], ["B", 0.2403, 0.3645, 0.5701], ["O", 0.5856, 0.3496, 0.483], ["O", 0.4362, 0.1063, 0.68], ["O", 0.2985, 0.5954, 0.5084], ["B", 0.0663, 0.2517, 0.8473], ["H", 0.0481, 0.0347, 0.2506], ["H", 0.9314, 0.9211, 0.211], ["H", 0.6555, 0.1057, 0.2054], ["H", 0.1167, 0.8032, 0.199], ["H", 0.2576, 0.6854, 0.8802], ["H", 0.5248, 0.0878, 0.8694], ["H", 0.3816, 0.1791, 0.911], ["H", 0.6893, 0.0565, 0.8696]]}, "structure_after_r2scan": {"lattice_angstrom": [[11.0, 0.0, 0.0], [-5.5, 9.526, 0.0], [0.0, 0.0, 29.079]], "sites_fractional": [["Mo", 0.2083, 0.7027, 0.0545], ["S", 0.8748, 0.3689, 0.0005], ["S", 0.8742, 0.3688, 0.1079], ["Mo", 0.3741, 0.035, 0.0548], ["S", 0.0412, 0.7028, 0.0008], ["S", 0.0397, 0.7014, 0.1077], ["Mo", 0.2078, 0.2024, 0.0549], ["S", 0.8745, 0.8693, 0.001], ["S", 0.8741, 0.8694, 0.1086], ["Mo", 0.3751, 0.5365, 0.0549], ["S", 0.0418, 0.2025, 0.0009], ["S", 0.0411, 0.2028, 0.1086], ["Mo", 0.5415, 0.8693, 0.0544], ["S", 0.2085, 0.5361, 0.0008], ["S", 0.2088, 0.5361, 0.108], ["Mo", 0.5409, 0.3692, 0.0548], ["S", 0.2062, 0.0341, 0.0016], ["S", 0.2076, 0.0353, 0.1087], ["Mo", 0.7078, 0.7024, 0.0548], ["S", 0.3744, 0.3705, 0.0017], ["S", 0.3746, 0.3695, 0.1087], ["Mo", 0.8749, 0.0363, 0.0547], ["S", 0.5414, 0.7024, 0.0008], ["S", 0.5417, 0.7033, 0.1085], ["Mo", 0.7079, 0.2025, 0.0543], ["S", 0.3744, 0.8689, 0.0008], ["S", 0.3757, 0.869, 0.1081], ["Mo", 0.8738, 0.535, 0.0542], ["S", 0.5403, 0.2023, 0.0009], ["S", 0.5413, 0.202, 0.1083], ["Mo", 0.0405, 0.8689, 0.0549], ["S", 0.707, 0.5355, 0.0008], ["S", 0.7081, 0.5356, 0.1084], ["Mo", 0.0414, 0.3692, 0.0545], ["S", 0.7084, 0.0358, 0.0007], ["S", 0.7079, 0.0362, 0.1082], ["B", 0.2125, 0.1757, 0.7963], ["O", 0.0365, 0.8807, 0.4558], ["O", 0.3022, 0.4282, 0.6135], ["O", 0.5797, 0.5638, 0.4377], ["O", 0.7347, 0.5447, 0.3715], ["B", 0.4, 0.0123, 0.3993], ["B", 0.5303, 0.0364, 0.5721], ["O", 0.2113, 0.9701, 0.5164], ["B", 0.5134, 0.2396, 0.3798], ["O", 0.0918, 0.1775, 0.8044], ["O", 0.4181, 0.9528, 0.8881], ["B", 0.8919, 0.8354, 0.7427], ["B", 0.5262, 0.1272, 0.7045], ["B", 0.1398, 0.5902, 0.6845], ["B", 0.1336, 0.847, 0.4918], ["O", 0.9617, 0.5859, 0.2608], ["B", 0.792, 0.1543, 0.5527], ["O", 0.781, 0.4121, 0.8231], ["N", 0.5543, 0.2716, 0.6962], ["B", 0.0887, 0.0083, 0.429], ["B", 0.3536, 0.0525, 0.523], ["N", 0.4257, 0.7894, 0.8307], ["O", 0.9893, 0.7452, 0.5139], ["O", 0.0691, 0.4239, 0.3123], ["B", 0.638, 0.6772, 0.4663], ["B", 0.874, 0.0775, 0.6831], ["B", 0.3616, 0.8205, 0.87], ["B", 0.0368, 0.0147, 0.6455], ["B", 0.8002, 0.1038, 0.8189], ["B", 0.9895, 0.6282, 0.5516], ["O", 0.1368, 0.0546, 0.6789], ["B", 0.9255, 0.5957, 0.3045], ["O", 0.0682, 0.6538, 0.7009], ["O", 0.3039, 0.3327, 0.4562], ["B", 0.1336, 0.3548, 0.3009], ["O", 0.8525, 0.5184, 0.5547], ["N", 0.8153, 0.2596, 0.3038], ["O", 0.0755, 0.5494, 0.2], ["O", 0.9657, 0.2037, 0.7035], ["O", 0.2087, 0.8031, 0.2025], ["N", 0.3079, 0.2044, 0.8346], ["N", 0.655, 0.2918, 0.3593], ["O", 0.3189, 0.2048, 0.9187], ["O", 0.1233, 0.199, 0.8848], ["O", 0.1693, 0.5041, 0.7074], ["B", 0.8927, 0.9466, 0.2796], ["B", 0.5669, 0.0196, 0.2718], ["B", 0.9888, 0.6621, 0.7355], ["N", 0.8129, 0.1252, 0.7709], ["N", 0.2434, 0.5575, 0.787], ["N", 0.6626, 0.0058, 0.8373], ["B", 0.5532, 0.4301, 0.4432], ["B", 0.8403, 0.4653, 0.7801], ["B", 0.0217, 0.1909, 0.5386], ["B", 0.1158, 0.8712, 0.6069], ["O", 0.0202, 0.3576, 0.7675], ["O", 0.6753, 0.9831, 0.3926], ["O", 0.0508, 0.9453, 0.6069], ["B", 0.2942, 0.8003, 0.4365], ["B", 0.7821, 0.2479, 0.2549], ["O", 0.6369, 0.3007, 0.5487], ["O", 0.8316, 0.792, 0.3783], ["O", 0.3821, 0.2603, 0.6316], ["O", 0.5376, 0.2749, 0.7928], ["B", 0.8203, 0.6795, 0.3556], ["O", 0.9912, 0.9745, 0.7448], ["O", 0.6196, 0.8356, 0.3282], ["O", 0.8805, 0.1091, 0.5377], ["B", 0.6857, 0.2003, 0.3307], ["O", 0.2394, 0.7213, 0.8896], ["B", 0.6348, 0.7954, 0.2845], ["O", 0.1817, 0.6271, 0.6386], ["O", 0.4087, 0.1062, 0.3672], ["B", 0.3798, 0.9848, 0.6431], ["B", 0.1956, 0.6761, 0.2104], ["O", 0.2279, 0.1005, 0.4305], ["O", 0.0983, 0.604, 0.538], ["O", 0.4609, 0.8942, 0.2565], ["N", 0.243, 0.8805, 0.6227], ["O", 0.8474, 0.2984, 0.5558], ["B", 0.6284, 0.7754, 0.7465], ["O", 0.9221, 0.9889, 0.3254], ["O", 0.0001, 0.0225, 0.4007], ["N", 0.5991, 0.0477, 0.3212], ["O", 0.8672, 0.3543, 0.2254], ["B", 0.1437, 0.4717, 0.7544], ["O", 0.5541, 0.282, 0.8663], ["O", 0.0421, 0.7173, 0.5955], ["O", 0.5176, 0.7125, 0.2591], ["N", 0.6531, 0.1296, 0.2404], ["O", 0.391, 0.7538, 0.4356], ["B", 0.1678, 0.7309, 0.6209], ["B", 0.3733, 0.384, 0.6394], ["O", 0.1985, 0.295, 0.2922], ["B", 0.545, 0.5369, 0.713], ["N", 0.9929, 0.022, 0.2463], ["O", 0.4281, 0.9943, 0.539], ["B", 0.6508, 0.3875, 0.7253], ["B", 0.5993, 0.0198, 0.4173], ["O", 0.5352, 0.6527, 0.7243], ["B", 0.9334, 0.2295, 0.7475], ["N", 0.4694, 0.311, 0.4114], ["B", 0.328, 0.2419, 0.4306], ["B", 0.7818, 0.3756, 0.5531], ["O", 0.3016, 0.3855, 0.5338], ["N", 0.5126, 0.0558, 0.4333], ["O", 0.9092, 0.1621, 0.8516], ["B", 0.7615, 0.4401, 0.3581], ["O", 0.9234, 0.0299, 0.6468], ["N", 0.5932, 0.879, 0.7624], ["B", 0.1198, 0.0572, 0.7254], ["N", 0.2021, 0.7691, 0.4747], ["B", 0.3358, 0.6709, 0.8054], ["O", 0.7405, 0.9976, 0.6961], ["B", 0.6422, 0.3273, 0.8272], ["B", 0.9303, 0.3877, 0.3192], ["O", 0.5553, 0.7272, 0.4824], ["O", 0.3014, 0.6631, 0.2298], ["B", 0.6876, 0.0248, 0.7394], ["B", 0.4265, 0.7585, 0.2484], ["N", 0.8998, 0.489, 0.3386], ["O", 0.0903, 0.2674, 0.5767], ["O", 0.772, 0.3952, 0.7411], ["O", 0.7622, 0.8376, 0.2662], ["O", 0.9376, 0.7481, 0.7267], ["B", 0.2334, 0.3033, 0.4969], ["B", 0.5614, 0.8915, 0.8092], ["N", 0.461, 0.4374, 0.6789], ["B", 0.206, 0.6725, 0.5078], ["O", 0.4132, 0.193, 0.5126], ["B", 0.9656, 0.4937, 0.229], ["B", 0.4505, 0.2432, 0.8311], ["B", 0.2497, 0.2034, 0.8803], ["B", 0.5514, 0.2988, 0.5147], ["O", 0.5003, 0.0418, 0.6169], ["B", 0.9145, 0.7809, 0.4826], ["O", 0.7808, 0.7422, 0.4785], ["B", 0.9147, 0.9321, 0.3667], ["O", 0.6579, 0.0558, 0.5599], ["O", 0.7598, 0.7917, 0.7553], ["O", 0.2888, 0.8776, 0.4], ["O", 0.8983, 0.7002, 0.3163], ["O", 0.6382, 0.5049, 0.7343], ["B", 0.4693, 0.3104, 0.671], ["B", 0.6289, 0.9532, 0.3456], ["B", 0.4221, 0.7071, 0.4755], ["O", 0.096, 0.1975, 0.4994], ["O", 0.9615, 0.5906, 0.7768], ["O", 0.6087, 0.0977, 0.7286], ["O", 0.2334, 0.142, 0.7527], ["B", 0.2314, 0.3614, 0.575], ["O", 0.6047, 0.405, 0.4831], ["O", 0.3937, 0.0206, 0.6872], ["O", 0.3195, 0.6505, 0.5088], ["B", 0.0402, 0.1826, 0.847], ["H", 0.086, 0.1068, 0.2546], ["H", 0.9741, 0.0015, 0.2125], ["H", 0.6266, 0.1186, 0.2067], ["H", 0.1281, 0.7966, 0.1871], ["H", 0.1986, 0.6291, 0.8762], ["H", 0.5005, 0.0212, 0.8715], ["H", 0.4049, 0.2036, 0.9131], ["H", 0.6587, 0.9933, 0.8718]]}, "definitions": "The barrier for holes is the channel's valence edge less the insulator's, and that for electrons is the insulator's conduction edge less the channel's. By our own rule, the glass's valence edge passes over one filled level for every 20 anions, which in oxides usually puts it 0.2 to 0.7 eV under the highest, and with nitrogen can put it further. Its conduction edge passes over up to as many empty levels that are spread over fewer than ten atoms.", "run_times": ["r²SCAN and HSE06 on the channel in our DFT code, 2 runs (3 to 12 atoms): 8 to 30 s each on 16 vCPUs (AMD EPYC, Intel Xeon).", "melt, quench and vibrations of the glass with PET-MAD, 6 runs (137 atoms): 1,628 to 3,449 s each on 4 vCPUs (AMD EPYC, Intel Xeon).", "r²SCAN relaxation of the glass in our DFT code, 6 runs (137 atoms): 357 to 791 s each on 16 vCPUs (AMD EPYC, Intel Xeon).", "levels of the glass in our DFT code, once with HSE06 and twice with dielectric-dependent PBE0, 6 runs (137 atoms): 206 to 301 s each on 16 vCPUs (AMD EPYC).", "melt and quench of the film with PET-MAD, 16 runs (163 atoms): 1,850 to 3,178 s each on 4 vCPUs (AMD EPYC).", "relaxation of the sheet on the film with PET-MAD and D3, 16 runs (199 atoms): 278 to 2,195 s each on 4 vCPUs (AMD EPYC, Intel Xeon).", "r²SCAN+rVV10 relaxation of the stack in our DFT code, 16 runs (199 atoms): 59 to 230 s each on 16 vCPUs (AMD EPYC, Intel Xeon)."]}